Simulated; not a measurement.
{"formula": "Y6BiAs2P3", "space_group": "C2/m", "property": "relaxed structure and formation energy", "method": {"name": "r²SCAN", "program": "dft", "known_error": "On compounds other than oxides and halides in our tests, it missed measured formation enthalpies by 0.06 eV per atom and volumes by 1.6% on average. Its competing phases and elements may have used any of our builds. Put on one zero, their energies agreed within 0.13 meV per atom in nine of ten, but about one magnetic run in fifty ended in another state."}, "notes": ["A learned potential took the relaxation's first steps, and DFT finished it. No distortion of lower symmetry was looked for, except any that an order of spins or orbitals brings, so the crystal may be unstable against one.", "The values with spin–orbit coupling rest on a further run, with no atom moved. All the others leave it out.", "The hull is built from a list of measured and predicted phases of these elements, in the same method. Most of those were relaxed by a learned potential and then loosely by DFT, which in a few left the potential's cell as it was.", "In our tests the cohesive energies of 22 transition metals missed by 0.4 eV per atom on average, and a compound carries its elements' errors in proportion.", "Without spin–orbit coupling, which lowers free atoms of Tl, Pb, Bi and Po, the cohesive energy is too high.", "The states at the Fermi level are averaged over about 0.1 eV.", "A label such as Y1 counts that element's sites, in the structure's order.", "Our list of phases has no other structure of this formula, so none was compared."], "values": {"formation_energy_eV_per_atom": -1.691, "energy_above_hull_meV_per_atom": 39, "cohesive_energy_eV_per_atom": 5.27, "band_gap_eV": 0.0, "states_at_fermi_level_per_eV_per_atom": 0.1, "unenhanced_sommerfeld_coefficient_mJ_per_K2_per_mol_of_atoms": 0.25, "density_g_per_cm3": 5.49, "volume_Å3_per_atom": 24.85, "magnetic_order": "none", "formation_energy_with_spin_orbit_eV_per_atom": -1.691, "band_gap_with_spin_orbit_eV": 0.0, "states_at_fermi_level_with_spin_orbit_per_eV_per_atom": 0.11, "dimensions_of_bonding": 3, "is_polar": false, "nearest_neighbours_Å": {"Y–P": 2.79, "Y–As": 2.91, "Y–Bi": 3.04}, "neighbours": {"Y1": "3 P (2 at 2.89 and 1 at 2.92 Å) and 3 As (1 at 2.91 and 2 at 2.93 Å) [YP₃As₃ octahedron]", "Y2": "3 P (1 at 2.79 and 2 at 2.91 Å), 2 As at 2.94 Å and 1 Bi at 3.06 Å", "Y3": "3 P (2 at 2.80 and 1 at 2.89 Å), 1 As at 2.95 Å and 2 Bi at 3.04 Å [YP₃As, with angles of 92, 94 and 174°]", "Bi": "6 Y (4 at 3.04 and 2 at 3.06 Å) [octahedron, angles 85 to 95°]", "As": "6 Y at 2.91 to 2.95 Å", "P1": "6 Y (4 at 2.80 and 2 at 2.92 Å)", "P2": "6 Y (1 at 2.79, 3 at 2.89 and 2 at 2.91 Å)"}, "shortest_distances_of_other_pairs_Å": {"Y–Y": 3.81}, "lowest_mixture_of_other_formulas": [{"formula": "YP", "space_group": "Fm-3m", "share_of_atoms": 0.5, "formation_energy_eV_per_atom": -1.872, "structure_is_from": "the Materials Project"}, {"formula": "YAs", "space_group": "Fm-3m", "share_of_atoms": 0.333, "formation_energy_eV_per_atom": -1.816, "structure_is_from": "the Materials Project"}, {"formula": "YBi", "space_group": "Fm-3m", "share_of_atoms": 0.167, "formation_energy_eV_per_atom": -1.128, "structure_is_from": "the Materials Project"}], "energy_above_that_mixture_meV_per_atom": 39}, "structure": {"cell": {"a": 18.01, "b": 4.105, "c": 8.292, "beta": 103.45}, "sites": [["Y", "4i", 0.167, 0, 0.5864], ["Y", "4i", 0.1744, 0, 0.0846], ["Y", "4i", 0.4989, 0, 0.2699], ["Bi", "2a", 0, 0, 0], ["As", "4i", 0.3329, 0, 0.6653], ["P", "2c", 0, 0, 0.5], ["P", "4i", 0.334, 0, 0.1684]], "relaxed_in": "r²SCAN", "before_relaxation": {"source": "a calculated one from the Alexandria database", "space_group": "C2/m", "cell": {"a": 18.022, "b": 4.102, "c": 8.307, "beta": 103.57}, "sites": [["Y", "4i", 0.1668, 0, 0.5868], ["Y", "4i", 0.1752, 0, 0.0841], ["Y", "4i", 0.4986, 0, 0.2716], ["Bi", "2a", 0, 0, 0], ["As", "4i", 0.3331, 0, 0.666], ["P", "2c", 0, 0, 0.5], ["P", "4i", 0.3343, 0, 0.1684]]}}, "notes_on_the_results": {"notes": ["Through its 3 As and 3 P, Y1 shares edges with 12 Y, and corners with 6 Y (Y–P/As–Y 177 to 180°). Through its 2 As and 3 P, Y2 shares edges with 8 Y, and corners with 9 Y (Y–P/As–Y 95 to 178°). Through its 1 As and 3 P, Y3 shares edges with 5 Y, and corners with 10 Y (Y–P/As–Y 94 to 180°). That count leaves out Bi.", "The formation energy is relative to hcp Y (ferromagnetic in r²SCAN, unlike the real metal; the moments lower that metal by about 40 meV per Y atom), rhombohedral Bi, black As (not its usual form) and black P (measured enthalpies usually start from red P or else from white P, which lies higher).", "No lower state came from starting with parallel spins.", "It has no gap, as the valence and conduction bands overlap, by at least 0.60 eV.", "With spin–orbit coupling it has no gap, as the valence and conduction bands overlap by at least 0.43 eV. Without it there is none, as they overlap by at least 0.60 eV. The two overlaps come from different k-points, so a change in them needn't all be the coupling's."]}, "run_times": {"relaxation_and_ground_state": ["The learned potential PET-MAD, first guess at the structure, which DFT may not use (12 atoms): 13 s on 4 vCPUs (AMD EPYC).", "r²SCAN single point, 2 runs (12 atoms): 13 s (120 k-points, light settings) and 15 s (36 k-points, spin-polarised) on 4 vCPUs (AMD EPYC).", "r²SCAN single point, 3 runs (12 atoms): from 10 s (120 k-points, spin-polarised, light settings) to 12 s (288 k-points) on 16 vCPUs (AMD EPYC), summing to 33 s.", "r²SCAN relaxation (12 atoms, 135 k-points, 4 steps): 14 s on 16 vCPUs (AMD EPYC).", "r²SCAN single point with band energies, 2 runs (12 atoms, 160 k-points): 9 s (bands at 27 k-points) and 17 s (bands at 225 k-points) on 16 vCPUs (AMD EPYC).", "r²SCAN single point with density of states (12 atoms, 80 k-points, 640-point k-mesh for the density of states): 18 s on 16 vCPUs (AMD EPYC).", "r²SCAN+SOC single point with density of states (12 atoms, 80 k-points, 640-point k-mesh for the density of states): 45 s on 16 vCPUs (AMD EPYC).", "r²SCAN+SOC single point with band energies (12 atoms, 80 k-points, bands at 12 k-points): 15 s on 16 vCPUs (AMD EPYC).", "Together these used 43 vCPU-minutes."]}}